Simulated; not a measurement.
{"formula": "NaLiZn2F6", "space_group": "C2/c", "property": "band gap", "method": {"name": "HSE06, without phonons or spin–orbit coupling, but for the values that name the coupling", "program": "dft"}, "notes": ["HSE06's band edges were sought on its k-mesh, at points where the ground state's bands lie at or near their edges, and where its own levels pointed to a narrower gap. So a place that symmetry doesn't fix is usually taken from those bands, and is only rough.", "Coordinates of k are in the reciprocal axes of the conventional cell."], "structure": {"cell": {"a": 9.405, "b": 10.798, "c": 5.834, "beta": 113.08}, "sites": [["Na", "4e", 0, 0.0979, 0.25], ["Li", "4e", 0, 0.8214, 0.25], ["Zn", "8f", 0.1485, 0.4081, 0.1709], ["F", "8f", 0.1007, 0.2443, 0.0635], ["F", "8f", 0.1104, 0.4383, 0.4762], ["F", "8f", 0.1316, 0.0715, 0.6778]], "relaxed_in": "r²SCAN", "starting_structure": "a calculated one from the Alexandria database"}, "values": {"band_gap_eV": 6.69, "gap_type": "indirect", "valence_top_at": "near k = (0.67, 0, −0.4)", "conduction_bottom_at": "Γ", "least_direct_gap_eV": 6.91, "least_direct_gap_at": "Γ", "band_gap_with_spin_orbit_eV": 6.68}, "ground_state": {"method": "r²SCAN", "program": "dft", "energy_above_hull_meV_per_atom": 84, "band_gap_eV": 4.95, "magnetic_order": "none"}, "notes_on_the_results": {"notes": ["The gap with spin–orbit coupling is HSE06's, less the 0.01 eV that the coupling takes from the gap in r²SCAN on this structure."], "on_the_method": {"known_error": "In our tests on 19 halides to which it gave over 6 eV, HSE06 was 2 eV narrower than the measured gap on average."}}, "run_times": {"this_property": ["HSE06 single point with band energies (20 atoms, 24 k-points, bands at 4 k-points): 9 s on 16 vCPUs (AMD EPYC).", "r²SCAN+SOC single point with band energies (20 atoms, 36 k-points, with a search for the band edges over many further k-points): 19 s on 16 vCPUs (Intel Xeon).", "Together these used 7.5 vCPU-minutes.", "Of these, the runs added for a study of the band edges with spin–orbit coupling (methods run: r²SCAN+SOC) used 5.1 vCPU-minutes.", "A calculation may also rest on runs that weren't added for it."]}}